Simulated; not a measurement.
{"formula": "Pd12GaBi3", "space_group": "P4/mmm", "property": "Bader charges", "method": {"name": "r²SCAN, with Bader's analysis of the density", "program": "our DFT code", "known_error": "In our tests on over 100 crystals, our DFT code's and VASP's mean charges of an element differed by 0.01 e in the median, and by about 0.3 e at most, in perchlorates, where our DFT code's match a calculation with all the electrons."}, "notes": ["Sites are numbered by element in the order of the structure's list, and are given only where an element's atoms differ by 0.05 e or more.", "A Bader charge is not an oxidation state: in a salt it's usually smaller, and in an alloy it also counts how the atoms share the space.", "Our own script averages the atoms' charges, and gives any maximum of the density on a bond between two like atoms of a non-metal or metalloid to those atoms.", "Electrons between the atoms, as in an electride, count as an atom's unless the density has a maximum there.", "The values leave out spin–orbit coupling."], "values": {"mean_charges_e": {"Pd": -0.22, "Ga": 0.66, "Bi": 0.68}, "charges_of_unlike_sites_e": {"Pd1": -0.18, "Pd2": -0.22, "Pd3": -0.23, "Pd4": -0.24, "Pd5": -0.21}, "mean_basin_volumes_Å3": {"Pd": 16.4, "Ga": 12.4, "Bi": 18.7}}, "structure": {"cell": {"a": 4.068, "c": 16.03}, "sites": [["Pd", "1a", 0, 0, 0], ["Pd", "1b", 0, 0, 0.5], ["Pd", "2g", 0, 0, 0.2452], ["Pd", "4i", 0, 0.5, 0.1131], ["Pd", "4i", 0, 0.5, 0.3717], ["Ga", "1c", 0.5, 0.5, 0], ["Bi", "1d", 0.5, 0.5, 0.5], ["Bi", "2h", 0.5, 0.5, 0.239]], "relaxed_in": "r²SCAN", "starting_structure": "a calculated one from the Alexandria database"}, "ground_state": {"method": "r²SCAN", "program": "our DFT code", "energy_above_hull_meV_per_atom": 16, "magnetic_order": "none"}, "run_times": {"this_property": ["Our DFT code, r²SCAN single point with Bader charges (16 atoms, 768 k-points): 25 s on 16 vCPUs (AMD EPYC)."]}}